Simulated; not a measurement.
{"material": "amorphous Ge₂₁P₆Se₆₅S₈", "family": "infrared chalcogenide glasses", "design": {"base": "Se", "second": "P", "second_percent": 6, "third": "Ge", "third_percent": 21, "fourth": "S", "fourth_percent": 8}, "nominal_atomic_percent": {"Ge": 21.0, "P": 6.0, "S": 8.0, "Se": 65.0}, "method": "One cell of this glass, which learned potentials quenched from the melt and DFT then relaxed. One cell's values scatter about the glass's. The melts were cooled under a load, which was chosen to bring six trial glasses near their measured densities. So fast a quench leaves more disorder than a real glass has, and the composition may really crystallise or unmix. VASP then calculated the cells in r²SCAN+rVV10 at one k-point, without spin. A cell counts as relaxed if no force is over 0.15 eV/Å. A learned potential proposes how the ions follow a strain or a field, and directions in which it slides are pinned. That can leave one cell's modulus a fifth too high. The moduli are Voigt's averages, an upper bound. Neighbours are counted within 0.4 Å of the sum of their covalent radii but not across four-membered rings, and their means are over the atoms. The mean bond length averages each kind of bond's median. The formation energy is from the elements' crystals and molecules, whose runs had their own cutoff and k-meshes, with no correction. The electrons' responses are plain r²SCAN's. The spectrum is of independent electrons on a finer mesh, with the empty bands raised by HSE06's shift. Tauc's line is fitted where α is 100,000 to 400,000 per cm. The index is at 1550 nm, from that spectrum alone. The index leaves out the defects' absorption, below the Tauc gap or under 0.25 eV in r²SCAN. A nearly gapless cell's index can be a fifth from the others'.", "check_against_measurements": {"summary": "Against measurements on chalcogenide films and glasses, this method's mean error, and its root-mean-square error in a change, were: density 3% low and 4% (32 cases, and 1 with no value); Young's modulus 14% low and 20% (32 cases); index 7% high and 11% (18 cases); dielectric constant κ 4% high and 24% (8 cases, and 2 with no value); Tauc gap 22% low and 29% (27 cases). Over amorphous materials of all sorts, they were 1% high and 2% for 50 bond lengths, and 1% high and 13% for 53 coordination numbers. Between like materials the Tauc gap did no better than predicting no change. There were too few cases to judge dielectric constant κ. No formation energy or thermal conductivity was compared.", "properties": {"density": {"bar": "met", "least_change_taken_as_resolved": "10%"}, "Young's modulus": {"bar": "missed, with an error in a change of 20%, against a bar of 13% and 44% for predicting no change", "least_change_taken_as_resolved": "22%"}, "refractive index": {"bar": "missed, with an error in a change of 11%, against a bar of 3.5% and 22% for predicting no change", "least_change_taken_as_resolved": "13%"}, "mean bond length": {"bar": "missed, with an error in a change of 2.7% among films, against a bar of 2% and 22% for predicting no change", "least_change_taken_as_resolved": "4%"}, "mean coordination number": {"bar": "missed, with an error in a change of 13% (15% among films), against a bar of 10% and 69% for predicting no change", "least_change_taken_as_resolved": "17%"}}, "failed": {"Tauc gap, between like materials": "an error in a change of 29%, against a bar of 9% and 24% for predicting no change"}}, "atoms_in_the_cell": {"Ge": 21, "P": 6, "S": 8, "Se": 65}, "density_g_per_cm3": 3.817, "youngs_modulus_gpa": 10.549, "mean_coordination": 2.48, "mean_bond_length_angstrom": 2.344, "formation_energy_ev_per_atom": -0.131, "static_dielectric_constant": 6.791, "refractive_index": 2.354, "tauc_gap_ev": 1.936, "bulk_modulus_gpa": 9.25, "shear_modulus_gpa": 4.026, "electronic_dielectric_constant": 5.506, "hse06_gap_between_levels_at_gamma_ev": 2.146, "failures": [], "structure_from_the_learned_potential": {"cubic_cell_side_angstrom": 14.531, "positions_angstrom": {"Ge": [[13.103, 9.956, 8.575], [14.503, 3.345, 2.869], [6.553, 0.228, 0.242], [9.143, 1.721, 8.941], [0.084, 12.079, 5.843], [1.347, 11.044, 2.842], [3.958, 13.337, 12.529], [2.596, 1.013, 10.155], [2.864, 2.874, 3.769], [4.475, 3.92, 10.454], [5.632, 10.345, 7.356], [3.119, 10.372, 5.698], [7.876, 4.014, 10.532], [9.947, 6.079, 5.086], [12.26, 12.535, 10.763], [9.736, 13.624, 1.292], [7.24, 6.536, 2.431], [6.391, 2.956, 2.809], [14.451, 5.361, 14.445], [2.637, 11.984, 0.337], [11.218, 3.965, 6.715]], "P": [[9.185, 11.143, 3.817], [6.272, 14.496, 4.672], [6.767, 14.04, 7.865], [0.051, 13.94, 8.655], [10.541, 7.746, 12.256], [12.133, 1.48, 0.982]], "S": [[11.788, 11.746, 8.744], [7.597, 13.47, 6.021], [8.484, 14.096, 9.133], [2.253, 12.366, 6.223], [14.233, 12.27, 3.659], [3.238, 12.187, 2.47], [2.577, 14.094, 14.132], [9.758, 5.564, 7.26]], "Se": [[6.45, 8.79, 14.318], [1.924, 9.114, 4.069], [12.844, 6.182, 9.244], [6.496, 12.759, 1.536], [8.415, 6.897, 12.453], [4.644, 0.715, 6.115], [2.194, 2.084, 12.233], [13.392, 5.248, 2.039], [11.846, 7.493, 4.809], [14.004, 9.842, 6.409], [1.057, 3.955, 4.886], [10.233, 12.966, 11.911], [4.055, 11.067, 13.226], [6.036, 14.47, 12.453], [12.02, 13.739, 0.613], [4.634, 1.855, 9.323], [7.392, 3.193, 8.346], [10.731, 3.941, 4.374], [13.178, 0.139, 10.326], [7.79, 6.963, 4.69], [2.495, 7.73, 13.455], [6.138, 3.937, 12.151], [10.302, 9.759, 13.322], [8.37, 8.09, 0.984], [13.645, 7.421, 13.591], [8.942, 10.629, 7.722], [8.367, 11.855, 0.459], [11.406, 6.754, 14.094], [1.893, 2.766, 1.588], [4.779, 5.702, 8.909], [2.3, 5.651, 0.034], [13.476, 13.997, 6.621], [13.85, 1.72, 13.979], [2.634, 7.671, 11.115], [2.252, 4.194, 11.212], [2.781, 13.224, 10.478], [7.729, 1.736, 4.318], [10.945, 1.703, 7.411], [11.325, 8.251, 2.653], [4.916, 7.4, 10.509], [7.402, 8.853, 7.793], [3.03, 0.607, 4.41], [10.242, 10.495, 5.784], [8.422, 6.289, 10.178], [5.073, 1.817, 1.178], [7.877, 4.408, 1.64], [13.14, 1.424, 3.087], [8.762, 1.085, 0.385], [1.072, 1.42, 8.384], [11.598, 8.104, 8.732], [13.518, 10.851, 11.904], [11.204, 10.585, 2.86], [13.42, 3.77, 12.969], [9.813, 13.372, 3.681], [5.794, 12.201, 8.871], [9.672, 2.56, 11.097], [4.798, 4.217, 4.075], [5.165, 9.257, 1.684], [5.338, 10.912, 5.071], [0.361, 10.27, 10.099], [9.229, 10.912, 11.543], [3.564, 9.183, 7.693], [4.887, 7.028, 2.41], [0.685, 10.683, 0.61], [13.347, 4.976, 7.298]]}}, "structure_relaxed_by_dft": {"cubic_cell_side_angstrom": 14.564, "positions_angstrom": {"Ge": [[13.117, 9.982, 8.769], [14.404, 3.338, 2.806], [6.451, 0.234, 0.261], [9.259, 1.666, 8.897], [0.164, 12.064, 5.972], [1.403, 10.992, 2.971], [3.943, 13.288, 12.596], [2.634, 0.923, 10.225], [2.758, 2.887, 3.776], [4.593, 3.8, 10.55], [5.769, 10.344, 7.405], [3.209, 10.351, 5.811], [7.983, 3.92, 10.546], [9.977, 6.182, 5.108], [12.28, 12.677, 10.875], [9.676, 13.755, 1.157], [7.255, 6.578, 2.41], [6.306, 2.985, 2.794], [14.41, 5.436, 14.398], [2.684, 11.927, 0.43], [11.218, 4.035, 6.71]], "P": [[9.217, 11.274, 3.681], [6.231, 14.563, 4.636], [6.882, 14.093, 7.823], [0.003, 13.995, 8.736], [10.55, 7.691, 12.25], [12.073, 1.658, 0.843]], "S": [[11.858, 11.815, 8.874], [7.579, 13.493, 5.929], [8.65, 14.052, 9.003], [2.355, 12.38, 6.26], [14.288, 12.179, 3.783], [3.292, 12.145, 2.573], [2.608, 14.036, 14.242], [9.721, 5.594, 7.277]], "Se": [[6.536, 8.82, 14.302], [1.975, 9.071, 4.226], [12.712, 6.213, 9.315], [6.495, 12.777, 1.534], [8.478, 6.751, 12.505], [4.639, 0.772, 6.109], [2.191, 1.999, 12.3], [13.193, 5.125, 1.863], [11.907, 7.576, 4.891], [14.134, 9.85, 6.64], [0.892, 3.947, 4.851], [10.191, 12.98, 12.01], [4.065, 11.012, 13.307], [5.993, 14.465, 12.5], [11.898, 14.0, 0.294], [4.702, 1.725, 9.412], [7.453, 3.096, 8.365], [10.757, 4.05, 4.346], [13.122, 0.269, 10.308], [7.86, 7.112, 4.643], [2.508, 7.676, 13.551], [6.29, 3.815, 12.221], [10.214, 9.751, 13.134], [8.42, 8.112, 0.97], [13.738, 7.575, 13.616], [9.05, 10.743, 7.654], [8.339, 11.944, 0.346], [11.471, 7.088, 14.232], [1.784, 2.699, 1.594], [4.832, 5.616, 9.017], [2.221, 5.588, 0.1], [13.565, 14.003, 6.658], [13.888, 1.903, 13.984], [2.693, 7.573, 11.22], [2.378, 4.121, 11.311], [2.736, 13.151, 10.571], [7.662, 1.772, 4.302], [10.985, 1.728, 7.283], [11.437, 8.28, 2.71], [4.997, 7.255, 10.674], [7.593, 8.911, 7.873], [2.946, 0.635, 4.486], [10.264, 10.644, 5.642], [8.467, 6.211, 10.2], [4.961, 1.811, 1.21], [7.839, 4.415, 1.654], [13.039, 1.394, 2.936], [8.622, 1.184, 0.354], [1.167, 1.349, 8.415], [11.547, 8.172, 8.73], [13.601, 11.108, 12.103], [11.242, 10.645, 2.792], [13.432, 3.886, 12.839], [9.927, 13.478, 3.526], [5.829, 12.287, 8.811], [9.844, 2.505, 11.04], [4.686, 4.258, 4.03], [5.214, 9.305, 1.607], [5.426, 10.847, 5.105], [0.311, 10.225, 10.343], [9.175, 10.993, 11.369], [3.695, 9.209, 7.83], [4.916, 7.073, 2.332], [0.739, 10.606, 0.738], [13.329, 5.067, 7.374]]}}, "run_times": ["melt and quench on a learned NEP in LAMMPS, and an anneal on PET-MAD-S 1.6, 6 runs (100 atoms): 684 to 1,168 s each on 4 vCPUs (AMD EPYC, Intel Xeon).", "r²SCAN+rVV10 relaxation in VASP, 6 runs (100 atoms): 493 to 1,595 s each on 16 vCPUs (AMD EPYC).", "r²SCAN response to a field in VASP, 4 runs (100 atoms): 2,105 to 3,087 s each on 16 vCPUs (AMD EPYC).", "r²SCAN+rVV10 force constants in VASP, 4 runs (100 atoms): 532 to 902 s each on 16 vCPUs (AMD EPYC, Intel Xeon).", "r²SCAN+rVV10 elastic constants in VASP, 6 runs (100 atoms): 1,156 to 1,594 s each on 16 vCPUs (AMD EPYC, Intel Xeon).", "HSE06 levels in VASP, 4 runs (100 atoms): 167 to 340 s each on 16 vCPUs (AMD EPYC, Intel Xeon).", "r²SCAN optical spectrum in VASP, 4 runs (100 atoms): 565 to 1,070 s each on 16 vCPUs (AMD EPYC, Intel Xeon)."]}